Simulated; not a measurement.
{"material": "amorphous SiO₂/largely crystalline HfO₂ with an oxide layer of Sc, at 10.9×10¹⁴ cations/cm²", "family": "thinner and thicker dipole layers between amorphous silica and largely crystalline hafnia", "design": {"dopant": "Sc", "codopant": null, "share": 50, "cations": 12}, "added_cations_1e14_per_cm2": {"Sc": 10.88}, "method": "Learned potentials made this structure. NEP89 quenched the two films, and PET-MAD relaxed them, and then, with every mass set to 25 u, melted the middle of the stack at 5000 K, held it at 3200 K for 4.5 ps, cooled it to 1400 K in 9 ps and then to 100 K, and relaxed it. r²SCAN at 500 eV (PAW, Γ point, dipole correction) then relaxed it for up to 12 steps, towards 0.12 eV/Å. Atoms tagged 0 stayed where the potentials put them, and those tagged 2 moved as one body. The undoped stacks' and crystalline oxides' values were calculated beforehand in the DFT code, with the same PAW files. A threshold shift is the vacuum step of a blank, which is the same stack with a layer of HfO₂, less this stack's. The blank's layer has as many cations as this one. What HSE06 adds to the blank is taken from a blank with eight. No cell was tested for whether bonds still join the silica to the hafnia.", "check_against_measurements": "At this dose the method failed its check. With La, Al and Y, mean shifts from the blank were 0.37 V off, where predicting no shift gives 0.29, though the three came out in the measured order. From the stack with no layer, which wasn't the check's zero, they were 0.20 V off. The measured values were interpolated or scaled from other doses, and the other elements and quantities are unchecked at this one. Measured with Sc alone, in other stacks: −0.05 V for a whole film of its oxide, with fixed charge taken out (Adachi et al., ECS Transactions 11(4), 157, 2007).", "limits": "There is no silicon channel, gate metal or fixed charge, and the layer was put at the interface by hand. The potentials have no explicit long-range electrostatics. PET-MAD's energies favour large dipoles more than r²SCAN's do, so it probably exaggerates differences between layers. The slab's free faces can set its gap. The melt's height is fixed by an assumed volume for each oxide, which the added thickness mostly repeats.", "note": "This is one small glass. Its step scatters from glass to glass by 0.6 to 1.2 V, depending on the layer, so only the mean of many is a prediction. A state's shares are as the DFT code divides it among the atoms, and another division would give other shares.", "zero_of_the_shifts": "The blank only adds HfO₂ to HfO₂, which should shift nothing, yet its vacuum step lies 0.41 ± 0.05 V from that of the stack with no layer, for an unknown cause. So the zero of these shifts is unsure by about that much, and those from the blank were mostly more negative than the measured ones. This layer's mean shift is negative from the blank and positive from the stack with no layer, so the calculation doesn't show which way it moves a threshold.", "threshold_shift_of_all_cells_V": {"mean": -0.152, "standard_error": 0.078, "cells": 127, "mean_from_the_stack_with_no_layer": 0.263}, "r2SCAN": {"vacuum_step_hafnia_less_silica_eV": -1.695, "slab_gap_eV": 3.872, "highest_filled_state_shares": {"O": 0.95, "Si": 0.02, "Hf": 0.0, "Sc": 0.03}, "lowest_empty_state_shares": {"O": 0.26, "Si": 0.01, "Hf": 0.06, "Sc": 0.67}, "threshold_shift_V": 0.039, "largest_force_left_eV_per_angstrom": 0.18, "dopants": {"Sc": {"effective_coordination_number": 4.58, "oxygen_bond_angstrom": 2.063, "share_of_its_oxygens_on_Si": 0.56, "share_of_its_oxygens_on_Hf": 0.38}}, "Si_O_Si_bridges": 38, "oxygens_on_one_Si": 20, "O_O_bonds": 0}, "structure_from_the_learned_potentials": {"cell_angstrom": [10.5, 10.5, 30.0], "elements": "O O O O O O O O Si O Si O O O Si O Si O O Si O Si O O Si Si Si O O O Si O O O Si O Si O O O Si O O O O O O O O Si Si Si Si O Si O O O O Si O O Si O Si O Si O O O Si Si Hf O O Hf Hf O O O O Hf O O O O O Hf O Hf O O O O Hf O O Hf O Hf O Hf O O O O O O Hf O O O O Hf Hf Hf O Hf O O Hf O O O Hf O Hf O O O Hf Hf O O Hf O Hf O O O Hf O Hf O Sc O O Sc O O O Sc O Sc O O Sc O O O O O O Sc Sc Sc Sc Sc O O Sc O O Sc", "tags": "001010101101101100101000000111100101010101101000101000101111001110101011212122221212212111121121211212122211222212112122112122122122112111121211111111111111111111111111111111", "positions_angstrom": [[5.346, 7.885, 5.664], [6.791, 5.822, 6.065], [6.758, 8.463, 9.498], [0.037, 2.566, 6.88], [5.242, 1.3, 12.408], [3.437, 4.273, 8.299], [8.24, 0.914, 16.344], [1.665, 0.792, 5.912], [2.786, 7.526, 10.762], [2.659, 0.797, 12.202], [1.586, 2.216, 6.674], [7.516, 5.17, 10.31], [8.708, 9.884, 10.276], [2.336, 8.826, 7.41], [7.312, 10.015, 9.389], [0.91, 5.312, 11.868], [7.77, 0.373, 6.513], [4.191, 5.452, 6.04], [0.312, 0.988, 17.186], [1.474, 7.513, 7.887], [7.82, 1.934, 11.695], [8.383, 5.905, 6.334], [7.542, 0.557, 8.108], [5.347, 9.317, 7.86], [9.937, 8.491, 6.124], [5.214, 8.133, 8.975], [2.143, 9.734, 6.049], [3.69, 4.848, 14.812], [3.528, 6.442, 11.689], [4.057, 8.335, 10.046], [8.861, 9.706, 11.883], [5.153, 6.782, 8.06], [8.458, 3.424, 8.199], [1.698, 3.509, 10.011], [2.932, 2.97, 9.114], [8.734, 5.403, 12.783], [5.375, 6.476, 6.462], [6.688, 7.033, 12.294], [8.534, 5.994, 7.959], [3.899, 2.327, 10.282], [9.028, 3.075, 6.701], [9.722, 3.333, 16.565], [9.99, 4.806, 9.739], [8.937, 9.77, 6.214], [1.786, 8.405, 11.716], [9.098, 7.178, 5.587], [3.725, 9.862, 5.608], [1.899, 6.135, 7.107], [7.352, 10.073, 12.546], [8.52, 4.809, 9.07], [1.862, 8.756, 16.103], [2.922, 4.879, 6.868], [5.168, 9.394, 6.232], [10.449, 7.977, 7.578], [6.606, 0.866, 11.727], [0.84, 8.941, 5.345], [6.254, 0.391, 10.249], [9.896, 0.427, 12.396], [3.589, 3.185, 12.881], [3.779, 3.222, 14.526], [6.382, 10.398, 5.799], [2.355, 1.893, 8.06], [3.779, 1.902, 11.88], [6.154, 4.579, 12.522], [9.271, 2.026, 12.442], [8.192, 1.866, 6.004], [7.312, 5.542, 11.932], [2.261, 3.598, 6.076], [1.832, 7.186, 9.444], [8.988, 4.465, 5.85], [0.496, 4.172, 10.826], [9.406, 1.839, 17.046], [3.943, 2.47, 24.23], [5.767, 0.363, 17.203], [2.654, 4.223, 24.6], [5.504, 7.768, 19.405], [1.278, 4.222, 23.13], [0.155, 9.472, 22.834], [7.935, 5.965, 22.639], [7.93, 9.467, 22.639], [1.514, 0.726, 21.003], [3.94, 9.47, 24.231], [4.039, 4.128, 20.487], [5.408, 5.971, 22.832], [5.094, 7.72, 24.651], [9.308, 4.167, 20.158], [2.682, 9.47, 22.647], [5.513, 4.378, 19.125], [1.527, 4.328, 20.824], [0.546, 4.46, 18.879], [4.032, 0.738, 20.793], [7.9, 7.719, 24.592], [4.257, 9.406, 18.924], [1.527, 7.734, 20.97], [1.277, 7.723, 23.132], [9.34, 7.64, 20.587], [2.649, 0.72, 24.602], [2.913, 9.484, 20.568], [1.979, 4.166, 17.41], [3.945, 5.97, 24.228], [3.092, 7.622, 16.299], [6.529, 4.221, 23.125], [9.014, 1.883, 18.664], [10.34, 7.723, 24.655], [5.096, 4.22, 24.652], [2.652, 7.723, 24.603], [9.719, 6.143, 18.372], [1.642, 6.191, 18.992], [9.188, 9.47, 24.223], [2.685, 5.974, 22.646], [0.158, 2.472, 22.834], [5.404, 9.472, 22.835], [6.853, 5.98, 18.978], [9.19, 2.471, 24.224], [5.38, 0.749, 19.244], [0.166, 0.624, 19.342], [5.091, 0.721, 24.654], [2.796, 2.43, 20.465], [7.898, 0.723, 24.588], [10.338, 0.721, 24.652], [0.336, 7.81, 19.158], [8.175, 8.187, 15.796], [7.901, 4.223, 24.601], [6.828, 7.699, 20.987], [6.521, 0.722, 23.122], [7.932, 2.479, 22.64], [8.2, 9.437, 20.58], [0.161, 5.973, 22.839], [10.343, 4.219, 24.654], [9.291, 0.685, 20.827], [1.275, 0.722, 23.13], [9.19, 5.969, 24.226], [3.762, 2.01, 18.619], [5.17, 4.739, 17.144], [6.524, 7.722, 23.122], [4.248, 6.169, 18.963], [2.931, 6.027, 20.558], [6.803, 9.534, 19.154], [4.069, 7.773, 20.893], [2.683, 2.468, 22.648], [8.231, 5.886, 20.462], [5.406, 2.472, 22.834], [8.019, 2.445, 20.445], [6.752, 0.774, 20.948], [1.418, 9.943, 12.836], [1.19, 2.425, 19.131], [5.96, 7.974, 17.356], [6.923, 8.228, 13.981], [5.667, 6.872, 14.723], [10.287, 2.922, 11.613], [6.849, 4.261, 20.954], [4.554, 9.243, 16.561], [9.341, 9.447, 18.752], [10.434, 6.612, 12.88], [2.686, 10.121, 16.566], [8.126, 5.432, 15.932], [2.232, 1.931, 17.112], [10.497, 5.95, 14.78], [5.858, 9.733, 14.942], [1.379, 8.979, 14.57], [5.216, 2.6, 14.979], [1.462, 9.538, 19.136], [6.453, 2.552, 19.071], [9.595, 6.841, 16.317], [7.627, 9.534, 17.23], [6.349, 1.136, 15.41], [3.285, 5.531, 16.744], [9.232, 4.311, 14.754], [9.031, 2.489, 13.941], [9.376, 8.374, 12.574], [4.753, 5.803, 13.107], [2.634, 2.396, 15.298], [0.617, 8.121, 17.0], [6.417, 6.184, 16.427]]}, "structure_after_r2SCAN": {"cell_angstrom": [10.5, 10.5, 30.0], "elements": "O O O O O O O O Si O Si O O O Si O Si O O Si O Si O O Si Si Si O O O Si O O O Si O Si O O O Si O O O O O O O O Si Si Si Si O Si O O O O Si O O Si O Si O Si O O O Si Si Hf O O Hf Hf O O O O Hf O O O O O Hf O Hf O O O O Hf O O Hf O Hf O Hf O O O O O O Hf O O O O Hf Hf Hf O Hf O O Hf O O O Hf O Hf O O O Hf Hf O O Hf O Hf O O O Hf O Hf O Sc O O Sc O O O Sc O Sc O O Sc O O O O O O Sc Sc Sc Sc Sc O O Sc O O Sc", "tags": "001010101101101100101000000111100101010101101000101000101111001110101011212122221212212111121121211212122211222212112122112122122122112111121211111111111111111111111111111111", "positions_angstrom": [[5.346, 7.885, 5.664], [6.791, 5.822, 6.065], [6.731, 8.494, 9.534], [0.037, 2.566, 6.88], [5.292, 1.465, 12.439], [3.437, 4.273, 8.299], [7.534, 1.164, 15.696], [1.665, 0.792, 5.912], [2.768, 7.519, 10.662], [2.757, 0.734, 12.122], [1.586, 2.216, 6.674], [7.41, 5.089, 10.215], [8.648, 10.005, 10.217], [2.336, 8.826, 7.41], [7.243, 10.052, 9.366], [0.866, 5.29, 11.932], [7.77, 0.373, 6.513], [4.191, 5.452, 6.04], [-0.366, 1.067, 16.546], [1.474, 7.513, 7.887], [7.841, 1.97, 11.64], [8.383, 5.905, 6.334], [7.542, 0.557, 8.108], [5.347, 9.317, 7.86], [9.937, 8.491, 6.124], [5.214, 8.133, 8.975], [2.143, 9.734, 6.049], [3.036, 4.868, 14.434], [3.441, 6.321, 11.454], [4.031, 8.362, 10.011], [8.793, 9.71, 11.797], [5.153, 6.782, 8.06], [8.458, 3.424, 8.199], [1.741, 3.539, 10.04], [2.932, 2.97, 9.114], [8.645, 5.45, 12.579], [5.375, 6.476, 6.462], [6.51, 6.989, 12.037], [8.534, 5.994, 7.959], [3.959, 2.266, 10.178], [9.028, 3.075, 6.701], [9.184, 3.542, 16.414], [9.976, 4.82, 9.769], [8.937, 9.77, 6.214], [1.815, 8.428, 11.616], [9.098, 7.178, 5.587], [3.725, 9.862, 5.608], [1.899, 6.135, 7.107], [7.283, 10.106, 12.46], [8.52, 4.809, 9.07], [1.274, 8.698, 15.624], [2.922, 4.879, 6.868], [5.168, 9.394, 6.232], [10.449, 7.977, 7.578], [6.614, 0.939, 11.659], [0.84, 8.941, 5.345], [6.163, 0.44, 10.219], [9.852, 0.399, 12.361], [3.39, 3.257, 12.562], [2.951, 3.261, 14.164], [6.382, 10.398, 5.799], [2.355, 1.893, 8.06], [3.787, 1.896, 11.756], [6.125, 4.509, 12.494], [9.296, 2.021, 12.399], [8.192, 1.866, 6.004], [7.195, 5.522, 11.805], [2.261, 3.598, 6.076], [1.771, 7.169, 9.423], [8.988, 4.465, 5.85], [0.499, 4.179, 10.839], [8.754, 1.961, 16.465], [3.315, 2.544, 23.595], [5.172, 0.386, 16.628], [2.026, 4.297, 23.965], [4.866, 7.842, 18.802], [0.65, 4.295, 22.495], [-0.472, 9.546, 22.199], [7.307, 6.039, 22.005], [7.302, 9.54, 22.004], [0.879, 0.801, 20.373], [3.312, 9.544, 23.596], [3.392, 4.176, 19.873], [4.781, 6.044, 22.197], [4.466, 7.794, 24.016], [8.664, 4.194, 19.509], [2.054, 9.544, 22.013], [4.906, 4.428, 18.576], [0.891, 4.372, 20.207], [-0.169, 4.459, 18.146], [3.403, 0.803, 20.204], [7.272, 7.792, 23.957], [3.615, 9.479, 18.296], [0.903, 7.774, 20.348], [0.649, 7.796, 22.497], [8.714, 7.734, 20.051], [2.021, 0.794, 23.967], [2.298, 9.565, 19.943], [1.454, 4.136, 16.883], [3.318, 6.044, 23.593], [2.518, 7.658, 15.938], [5.901, 4.295, 22.49], [8.286, 1.804, 18.062], [9.712, 7.796, 24.02], [4.468, 4.294, 24.018], [2.024, 7.797, 23.968], [8.991, 6.267, 17.89], [0.971, 6.22, 18.321], [8.56, 9.544, 23.588], [2.057, 6.048, 22.012], [-0.47, 2.546, 22.199], [4.776, 9.546, 22.2], [6.221, 6.062, 18.349], [8.562, 2.545, 23.589], [4.728, 0.825, 18.645], [-0.485, 0.669, 18.726], [4.464, 0.795, 24.02], [2.118, 2.501, 19.827], [7.27, 0.796, 23.953], [9.71, 0.795, 24.017], [-0.288, 7.868, 18.628], [7.583, 8.373, 15.276], [7.273, 4.297, 23.966], [6.198, 7.756, 20.355], [5.893, 0.796, 22.488], [7.304, 2.553, 22.005], [7.565, 9.513, 19.972], [-0.467, 6.047, 22.204], [9.715, 4.293, 24.019], [8.674, 0.744, 20.242], [0.647, 0.795, 22.495], [8.562, 6.043, 23.591], [3.064, 2.0, 18.013], [4.615, 4.751, 16.606], [5.896, 7.796, 22.487], [3.61, 6.21, 18.351], [2.254, 6.052, 19.912], [6.146, 9.619, 18.582], [3.42, 7.829, 20.256], [2.056, 2.542, 22.013], [7.637, 5.967, 19.803], [4.778, 2.546, 22.2], [7.391, 2.495, 19.827], [6.12, 0.846, 20.338], [1.359, 9.971, 12.65], [0.494, 2.47, 18.507], [5.375, 8.06, 16.783], [6.335, 8.252, 13.594], [5.09, 6.849, 14.324], [10.325, 2.852, 11.525], [6.231, 4.353, 20.321], [3.95, 9.289, 15.998], [8.694, 9.491, 18.156], [10.481, 6.774, 12.82], [2.031, 10.155, 15.814], [7.614, 5.558, 15.404], [1.567, 2.0, 16.458], [10.19, 6.019, 14.679], [5.14, 9.77, 14.363], [0.838, 8.607, 14.065], [4.101, 2.421, 14.944], [0.832, 9.607, 18.542], [5.798, 2.608, 18.474], [8.957, 7.008, 15.871], [7.003, 9.71, 16.686], [5.575, 1.205, 14.814], [2.691, 5.596, 16.342], [8.927, 4.467, 14.385], [9.065, 2.536, 13.875], [9.286, 8.311, 12.271], [4.464, 5.525, 12.892], [1.566, 2.557, 14.568], [-0.003, 8.229, 16.522], [5.88, 6.196, 16.025]]}, "run_times": ["melt and quench of 2 cells with the learned potential PET-MAD, 64 runs (174 atoms): 2,165 to 7,647 s each on 4 vCPUs (AMD EPYC, Intel Xeon).", "r²SCAN relaxation, 128 runs (174 atoms): 92 to 1,336 s each on 16 vCPUs (AMD EPYC, Intel Xeon).", "HSE06 single point, 4 runs (174 atoms): 486 to 856 s each on 16 vCPUs (AMD EPYC, Intel Xeon)."]}